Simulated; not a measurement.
{"formula": "C15H12ClN3O4", "space_group": "Cc", "property": "relaxed structure and formation energy", "method": {"name": "r²SCAN+rVV10", "program": "dft", "known_error": "On molecular and organic crystals with hydrogen in our tests, none with a Hubbard U, it put 14 formation energies 0.1 eV per atom below their measured enthalpies, and made volumes 5% too small, on average. Its competing phases and elements may have used any of our builds. Put on one zero, their energies agreed within 0.13 meV per atom in nine of ten, but about one magnetic run in fifty ended in another state."}, "notes": ["The hull is built from a list of measured and predicted phases of these elements, in the same method. Most of those were relaxed by a learned potential and then loosely by DFT, which in a few left the potential's cell as it was.", "The formation energy leaves out zero-point energy, which matters with so much hydrogen, and in our tests those of compounds rich in N–H bonds lay 0.06 to 0.19 eV per atom below their measured enthalpies.", "The cohesive energy is relative to free atoms, and not to free molecules.", "An organic compound can lie far above the hull and still keep, since its bonds change only over high barriers.", "The groups are judged by their atoms' distances, and leave out bonds to metals.", "A label such as C1 counts that element's sites, in the structure's order.", "The formation energy is relative to graphite, H₂ molecules, O₂ molecules, N₂ molecules and Cl₂ molecules.", "Our list of phases has no other structure of this formula, so none was compared.", "In a crystal of molecules, the gap in r²SCAN+rVV10 was typically 35 to 45% narrower than by G₀W₀ in our tests."], "structure": {"cell": {"a": 11.045, "b": 13.447, "c": 9.272, "beta": 97.65}, "sites": [["C", "4a", 0, 0.0622, 0], ["C", "4a", 0.0739, 0.2451, 0.8943], ["C", "4a", 0.0911, 0.1547, 0.8251], ["C", "4a", 0.1102, 0.3334, 0.8342], ["C", "4a", 0.1461, 0.1537, 0.6973], ["C", "4a", 0.1619, 0.3331, 0.7048], ["C", "4a", 0.1788, 0.2417, 0.6377], ["C", "4a", 0.1967, 0.4222, 0.6265], ["C", "4a", 0.2812, 0.3313, 0.2006], ["C", "4a", 0.3194, 0.1491, 0.1694], ["C", "4a", 0.3264, 0.2479, 0.1228], ["C", "4a", 0.3592, 0.0694, 0.0921], ["C", "4a", 0.3767, 0.2639, -0.0057], ["C", "4a", 0.4077, 0.0867, 0.9648], ["C", "4a", 0.4152, 0.1844, 0.918], ["H", "4a", 0.0339, 0.2478, 0.9948], ["H", "4a", 0.0629, 0.0856, 0.0946], ["H", "4a", 0.0966, 0.4025, 0.8902], ["H", "4a", 0.1598, 0.0828, 0.6463], ["H", "4a", 0.2192, 0.2418, 0.5376], ["H", "4a", 0.218, 0.4874, 0.3142], ["H", "4a", 0.2595, 0.3204, 0.3108], ["H", "4a", 0.3539, -0.0055, 0.1333], ["H", "4a", 0.3837, 0.3387, 0.954], ["H", "4a", 0.4405, 0.0265, 0.9034], ["H", "4a", 0.4191, 0.3905, 0.4898], ["H", "4a", 0.4727, 0.5147, 0.5125], ["O", "4a", 0.0574, 0.0652, 0.871], ["O", "4a", 0.2005, 0.4193, 0.494], ["O", "4a", 0.4772, 0.2907, 0.7475], ["O", "4a", 0.4905, 0.1324, 0.7102], ["N", "4a", 0.2265, 0.4932, 0.2055], ["N", "4a", 0.2657, 0.4149, 0.1337], ["N", "4a", 0.4646, 0.2039, 0.7832], ["Cl", "4a", 0.2581, 0.1221, 0.3267]], "relaxed_in": "r²SCAN+rVV10", "before_relaxation": {"source": "a measured one from the Crystallography Open Database", "space_group": "Cc", "cell": {"a": 11.724, "b": 13.482, "c": 9.426, "beta": 97.2}, "sites": [["C", "4a", 0, 0.0701, 0], ["C", "4a", 0.0745, 0.2522, 0.8924], ["C", "4a", 0.0899, 0.1622, 0.8284], ["C", "4a", 0.1109, 0.3391, 0.8306], ["C", "4a", 0.1413, 0.1581, 0.7058], ["C", "4a", 0.1605, 0.3356, 0.7055], ["C", "4a", 0.1747, 0.2431, 0.643], ["C", "4a", 0.1978, 0.423, 0.627], ["C", "4a", 0.2782, 0.3326, 0.1989], ["C", "4a", 0.3163, 0.1504, 0.1727], ["C", "4a", 0.3226, 0.2475, 0.1254], ["C", "4a", 0.3562, 0.071, 0.099], ["C", "4a", 0.3732, 0.2633, 0.0003], ["C", "4a", 0.4043, 0.088, 0.9761], ["C", "4a", 0.4122, 0.1836, 0.9291], ["H", "4a", 0.0403, 0.2551, 0.9761], ["H", "4a", 0.0497, 0.0961, 0.0801], ["H", "4a", 0.1016, 0.3999, 0.8743], ["H", "4a", 0.1536, 0.0969, 0.6647], ["H", "4a", 0.2071, 0.2393, 0.558], ["H", "4a", 0.2143, 0.49, 0.2963], ["H", "4a", 0.2608, 0.3267, 0.2921], ["H", "4a", 0.3504, 0.0067, 0.1329], ["H", "4a", 0.3804, 0.3273, 0.9657], ["H", "4a", 0.4312, 0.0356, 0.9254], ["H", "4a", 0.4315, 0.3904, 0.484], ["H", "4a", 0.48, 0.4972, 0.5195], ["O", "4a", 0.0572, 0.0726, 0.8775], ["O", "4a", 0.204, 0.4185, 0.4986], ["O", "4a", 0.4782, 0.2876, 0.7658], ["O", "4a", 0.4864, 0.132, 0.7251], ["N", "4a", 0.225, 0.4933, 0.2039], ["N", "4a", 0.2642, 0.4138, 0.1327], ["N", "4a", 0.4623, 0.2029, 0.7978], ["Cl", "4a", 0.2555, 0.1241, 0.3258]]}}, "values": {"formation_energy_eV_per_atom": -0.123, "energy_above_hull_meV_per_atom": 389, "cohesive_energy_eV_per_atom": 5.0, "band_gap_eV": 2.06, "gap_is_direct": true, "least_direct_gap_eV": 2.06, "density_g_per_cm3": 1.62, "volume_Å3_per_atom": 9.75, "magnetic_order": "none", "covalent_groups_of_non_metals_per_formula_unit": {"C15H12ClN3O4": 1}, "dimensions_of_bonding": 0, "is_polar": true, "nearest_neighbours_Å": {"H–N": 1.03, "C–H": 1.08, "O–N": 1.23, "C–O": 1.24, "C–N": 1.28, "C–C": 1.37, "C–Cl": 1.73}, "neighbours": {"C1": "3 H at 1.09 Å and 1 O at 1.43 Å", "C2, C4, C5, C7, C12, C13 and C14": "1 H at 1.08 to 1.09 Å and 2 C at 1.37 to 1.40 Å (C–C–C 118 to 121°)", "C3": "1 O at 1.35 Å and 2 C at 1.40 Å", "C6 and C11": "3 C at 1.40 to 1.48 Å", "C8": "1 O at 1.24 Å, 1 N at 1.37 Å and 1 C at 1.48 Å", "C9": "1 H at 1.09 Å, 1 N at 1.28 Å and 1 C at 1.46 Å (N–C–C 118°)", "C10": "2 C at 1.39 and 1.40 Å (122° apart) and 1 Cl at 1.73 Å", "C15": "2 C at 1.38 and 1.39 Å and 1 N at 1.45 Å", "H1, H2, H3, H4, H5, H7, H8, H9, H10, H11 and H12": "1 C at 1.08 to 1.09 Å", "H6": "1 N at 1.03 Å, facing 1 O at 1.93 Å (N–H···O 156°)", "O1": "2 C at 1.35 and 1.43 Å (118° apart)", "O2": "1 C at 1.24 Å", "O3 and O4": "1 N at 1.23 Å", "N1": "1 H at 1.03 Å, 1 N at 1.35 Å and 1 C at 1.37 Å (N–N–C 117°)", "N2": "1 C at 1.28 Å and 1 N at 1.35 Å (C–N–N 118°)", "N3": "2 O at 1.23 Å (124° apart) and 1 C at 1.45 Å", "Cl": "1 C at 1.73 Å"}, "lowest_mixture_of_other_formulas": [{"formula": "C", "share_of_atoms": 0.386}, {"formula": "NH4HCO3", "space_group": "Pccn", "share_of_atoms": 0.286, "formation_energy_eV_per_atom": -0.965, "structure_is_from": "the Materials Project"}, {"formula": "NH4Cl", "space_group": "P-43m", "share_of_atoms": 0.171, "formation_energy_eV_per_atom": -0.706, "structure_is_from": "the Materials Project"}, {"formula": "NH4CH2O2N", "space_group": "Ibam", "share_of_atoms": 0.157, "formation_energy_eV_per_atom": -0.731, "structure_is_from": "the Materials Project"}], "energy_above_that_mixture_meV_per_atom": 389}, "measured": ["Measured at 298 K: a = 11.724 Å, b = 13.482 Å, c = 9.426 Å and β = 97.20° (Ban and Li, Acta Crystallographica E, 2008; COD 2219982). The relaxed volume is 7.7% smaller. In the measured cell, the relaxed fractional coordinates put every atom but H within 0.14 Å of its measured place, and every H within 0.27 Å. A measured place of H is often rough, above all where it was found with X-rays, which hardly see H and put it too near the atom that it is bonded to."], "notes_on_the_results": {"notes": ["DFT reaches this structure both by itself and after a learned potential has taken the relaxation's first steps. No distortion of lower symmetry was looked for, except any that an order of spins or orbitals brings, so the crystal may be unstable against one.", "Its volume ends 8% smaller than in the measured structure from which it began. The calculation leaves out thermal and zero-point expansion.", "The strongest bonds, judged by their lengths, form separate C₁₅H₁₂O₄N₃Cl groups, and the shortest contact between those is H–O at 1.93 Å. Between atoms other than H it is O–N at 2.90 Å.", "No moments survive from a start with parallel spins.", "The band gap is direct, at a point near k = (0.41, 0, 0.44). The valence bands are as high at the zone-boundary point k = (0, 1, 0), to within 0.01 eV. Here k is in the reciprocal axes of the conventional cell."]}, "run_times": {"relaxation_and_ground_state": ["The learned potential PET-MAD, first guess at the structure, which DFT may not use (70 atoms): 71 s on 4 vCPUs (AMD EPYC).", "r²SCAN+rVV10 single point, 2 runs (70 atoms, 18 k-points, spin-polarised): 36 to 40 s each on 16 vCPUs (Intel Xeon).", "r²SCAN+rVV10 relaxation, 5 runs (70 atoms): from 12 s (12 k-points, 2 steps) to 97 s (18 k-points, 16 steps) on 16 vCPUs (Intel Xeon), summing to 3.9 min.", "r²SCAN+rVV10 single point with band energies, 3 runs (70 atoms, 18 k-points): from 25 s (bands at 11 k-points) to 2.0 min (bands at 58 k-points) on 16 vCPUs (Intel Xeon), summing to 3.5 min.", "Together these used 2.4 vCPU-hours."]}}